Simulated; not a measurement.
{"formula": "Y2SeS2", "space_group": "Immm", "property": "lattice thermal conductivity", "of": {"temperature_K": 300}, "method": {"name": "the phonons' Boltzmann equation with three-phonon, four-phonon and isotope scattering, and wave-like tunnelling between branches, on forces from r²SCAN+rVV10", "program": "The DFT code, phono3py 4.13 and FourPhonon 1.3, with our own scripts for the force constants", "known_error": "In our test of r²SCAN near 300 K on 44 crystals that are bonded in three dimensions, it lay typically 13% above single crystals' measured values and 50% above polycrystals', and one in ten was off by a factor of 2."}, "notes": ["Se and S are ordered here on sites with like surroundings, over which a real sample may mix them at random. The conductivity is the ordered model's. Scattering by disorder is left out, so the disordered alloy's may be several times lower, above all where it mixes unlike masses.", "The conductivity is a mean over directions, for the perfect lattice as it is at 0 K, whether or not that survives to this temperature.", "The force constants were fitted to the forces in 138 randomly displaced supercells, with Born charges found by perturbation theory with r²SCAN.", "The strongest bonds set the cubic forces' share, which says little of a loosely held atom.", "The carriers' medians are weighted by the heat that each mode carries, and that of the free path needn't be the product of the other two. These medians follow whichever modes still carry the heat, so more scattering can raise them.", "The carriers' speed along a direction is only its part that way, and the figures that name no direction are of the mean.", "Branches are counted from the lowest at each wavevector.", "The phonons' mesh has 2,470 wavevectors, and a listed mode's share of the heat is that of all its equivalent wavevectors together. The modes nearest Γ also stand for the longer waves that the mesh misses, so their shares, and those of the lowest frequencies, depend on the mesh.", "Tunnelling between branches is in the conductivity, and is left out of the shares of the heat and of the medians.", "The grains' walls are taken to scatter every phonon. The values by axis within one grain include tunnelling.", "Wavevectors q are in the reciprocal axes of the conventional cell.", "The remaining notes are on the crystal's structure and ground state.", "The gap in r²SCAN+rVV10 is typically 20 to 30% too narrow, by our tests."], "values": {"conductivity_W_per_m_K": 8.5, "conductivity_by_axis_W_per_m_K": {"a": 12, "b": 8.4, "c": 5.5}, "isotopically_pure_conductivity_W_per_m_K": 8.6, "conductivity_in_100_nm_grains_W_per_m_K": 5.2, "conductivity_by_axis_within_one_100_nm_grain_W_per_m_K": {"a": 7.0, "b": 5.7, "c": 2.8}, "frequency_below_which_heat_is_carried_in_100_nm_grains_cm-1": {"50%": 88, "90%": 185}, "percent_of_heat_by_the_lowest_three_branches_in_100_nm_grains": 54, "lattice_thermal_diffusivity_mm2_per_s": 6.0, "isochoric_heat_capacity_MJ_per_m3_K": 1.41, "heat_carriers": {"median_free_path_nm": 31, "median_speed_km_per_s": 2.5, "median_lifetime_ps": 14, "percent_of_heat_capacity_that_carries_half_the_heat": 2.6}, "heat_carriers_along_the_best_direction": {"median_speed_km_per_s": 2.1, "median_lifetime_ps": 14, "percent_of_heat_capacity_that_carries_half_the_heat": 1.6}, "heat_carriers_along_the_worst_direction": {"median_speed_km_per_s": 1.9, "median_lifetime_ps": 28, "percent_of_heat_capacity_that_carries_half_the_heat": 0.35}, "frequency_below_which_heat_is_carried_cm-1": {"50%": 62, "90%": 154}, "percent_of_heat_by_frequency_cm-1": {"0 to 25": 25, "25 to 50": 19, "50 to 75": 15, "75 to 100": 14, "100 to 125": 10, "125 to 150": 6, "150 to 175": 4, "175 to 200": 1, "200 to 225": 0, "225 to 250": 2, "over 250": 4}, "percent_of_heat_by_branch": {"1": 22, "2": 28, "3": 20, "4": 8, "5": 7, "6": 5, "7 to 15": 10}, "modes_that_carry_the_most_heat": [{"branch": 1, "at": "q = (1/19, 0, 0)", "equivalent_wavevectors": 2, "frequency_cm-1": 12, "speed_km_per_s": 2.7, "lifetime_ps": 1000, "percent_of_heat": 3.4}, {"branch": 2, "at": "q = (1/19, 0, 1/5)", "equivalent_wavevectors": 4, "frequency_cm-1": 19, "speed_km_per_s": 2.7, "lifetime_ps": 410, "percent_of_heat": 2.9}, {"branch": 2, "at": "q = (0, 1/13, 0)", "equivalent_wavevectors": 2, "frequency_cm-1": 13, "speed_km_per_s": 2.6, "lifetime_ps": 740, "percent_of_heat": 2.7}, {"branch": 1, "at": "q = (1/19, 1/13, 1/5)", "equivalent_wavevectors": 8, "frequency_cm-1": 21, "speed_km_per_s": 2.5, "lifetime_ps": 200, "percent_of_heat": 2.2}, {"branch": 1, "at": "q = (1/19, 0, 1/5)", "equivalent_wavevectors": 4, "frequency_cm-1": 15, "speed_km_per_s": 2.3, "lifetime_ps": 380, "percent_of_heat": 1.9}, {"branch": 3, "at": "q = (0, 0, 1/5)", "equivalent_wavevectors": 2, "frequency_cm-1": 22, "speed_km_per_s": 4.2, "lifetime_ps": 160, "percent_of_heat": 1.8}, {"branch": 3, "at": "q = (1/19, 0, 0)", "equivalent_wavevectors": 2, "frequency_cm-1": 24, "speed_km_per_s": 5.5, "lifetime_ps": 120, "percent_of_heat": 1.8}, {"branch": 1, "at": "q = (0, 0, 1/5)", "equivalent_wavevectors": 2, "frequency_cm-1": 9, "speed_km_per_s": 1.7, "lifetime_ps": 650, "percent_of_heat": 1.2}], "heat_capacity_weighted_anharmonic_linewidth_percent_of_frequency": 1.4, "cubic_forces_at_classical_thermal_displacements_percent_of_harmonic": 17, "four_phonon_percent_of_heat_carrying_phonons_scattering": 15, "tunnelling_percent_of_conductivity": 1}, "structure": {"cell": {"a": 4.02, "b": 5.37, "c": 12.638}, "sites": [["Y", "4i", 0, 0, 0.1608], ["Se", "2b", 0, 0.5, 0.5], ["S", "4j", 0.5, 0, 0.306]], "relaxed_in": "r²SCAN+rVV10", "starting_structure": "a calculated one, made by putting other elements into a structure from the Materials Project or the Crystallography Open Database and relaxing it with the learned potential PET-OMat"}, "ground_state": {"method": "r²SCAN+rVV10", "program": "dft", "energy_above_hull_meV_per_atom": 14, "magnetic_order": "none"}, "notes_on_the_results": {"notes": ["The conductivity would be 22% higher without four-phonon scattering, and 1% lower in the relaxation-time approximation.", "Our own correction for the longest sound waves, which phono3py's mesh samples poorly, gives 9% of the conductivity.", "By the fitted force constants, the lowest optical mode at Γ is 63 cm⁻¹, moving the atoms mostly along b, with 75% of its kinetic energy on Se and 20% on Y; and the lowest mode of the waves that double the cell, at the zone-boundary point q = (0, 0, 1), is 31 cm⁻¹, moving the atoms mostly along b, with 76% of its kinetic energy on Y and 24% on S. Under 40 cm⁻¹ the fit can be off by tens of cm⁻¹, and can hide a weak instability. A mode can be low because its atoms are heavy, so these shares needn't show which atom is held most loosely.", "A separate calculation of its harmonic spectrum, by frozen waves, found no imaginary mode at its own wavevectors."]}, "run_times": {"this_property": ["Drawing of randomly displaced supercells: 1 s on 4 vCPUs (AMD EPYC).", "r²SCAN+rVV10 single point, 98 runs: from 4 s (30 atoms, 2×2×2 k-mesh) to 23 s (30 atoms, 3×3×3 k-mesh) on 16 vCPUs, summing to 17 min.", "r²SCAN+rVV10 single point, 44 runs: from 13 s (20 atoms, 12 k-points) to 22 s (20 atoms, 16 k-points) on 4 vCPUs (AMD EPYC), summing to 12 min.", "r²SCAN DFPT permittivity and Born charges with their ground state (5 atoms, 135 k-points, further k-points of its own for the field's response): 33 s on 4 vCPUs (AMD EPYC).", "phono3py and FourPhonon, phonon Boltzmann transport with three-phonon scattering and randomly sampled four-phonon processes, after a fit of force constants to given forces (5 atoms, 2,470 three-phonon q-points): 7.6 min on 16 vCPUs (AMD EPYC).", "Together these used 7.4 vCPU-hours."]}}